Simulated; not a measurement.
{"formula": "Cu3B7O13Cl", "space_group": "F-43c", "property": "band gap and magnetic moments under pressure", "method": {"name": "r²SCAN, from cells of slightly less and more volume with the shape and atoms relaxed, at 0 K", "program": "dft", "known_error": "In our tests of r²SCAN on nine mostly stiff crystals without moments, the gap's dE/d ln V was on average 1.0 eV from the measured one and its dE/dP 7 meV per GPa, though a soft crystal's error per GPa can be many times that, and those tests say nothing of a magnet's slopes."}, "notes": ["The remaining notes are on the crystal's structure and ground state.", "r²SCAN can choose the wrong magnetic order, or give one to a crystal that really has none."], "caution": "Some of these results are doubtful; see the notes after them.", "structure": {"cell": {"a": 11.924}, "sites": [["Cu", "24c", 0, 0.25, 0.25], ["B", "24d", 0.25, 0, 0], ["B", "32e", 0.0812, 0.0812, 0.0812], ["O", "8a", 0, 0, 0], ["O", "96h", 0.0172, 0.0995, 0.1804], ["Cl", "8b", 0.25, 0.25, 0.25]], "relaxed_in": "r²SCAN", "starting_structure": "a calculated one from the Materials Cloud three-dimensional crystals database, as copied in the data set Massive Atomic Diversity"}, "values": {"gap_slope_with_pressure_meV_per_GPa": null, "gap_slope_with_log_volume_eV": null, "least_direct_gap_slope_with_log_volume_eV": null, "log_moment_slope_with_log_volume": null, "hydrostatic_bulk_modulus_GPa": null}, "ground_state": {"method": "r²SCAN", "program": "dft", "energy_above_hull_meV_per_atom": 0, "band_gap_eV": 1.22, "magnetic_order": "antiferromagnetic"}, "notes_on_the_results": {"notes": ["Under pressure the cell's shape doesn't follow smoothly, so the numbers that follow may be far off, and don't count as results. With 2% less and more volume (steps of 0.02 in ln V), and the shape and atoms relaxed, in the same magnetic order, the pressure changes by +3.92 and −1.24 GPa, which is a bulk modulus of 129 GPa. The r²SCAN gap changes by +101 meV when squeezed and by +26 meV when stretched. Those make no single slope. The squeezed side alone gives a dE/d ln V of −5.03 eV and the stretched side 1.29, and neither counts as a result. The least direct gap changes by +94 meV when squeezed and by +12 meV when stretched. Those make no single slope. The squeezed side alone gives a dE/d ln V of −4.71 eV and the stretched side 0.59, and neither counts as a result. The integral of the spin density's size, which is 0.13 μB per atom, changes by +0.12% when squeezed and by +0.25% when stretched, so d ln m/d ln V is 0.03.", "A small strain leads to a lower energy, so the structure may be unstable, and these results are for it with its symmetry kept.", "The remaining notes are on the crystal's structure and ground state.", "Without a U, the gap in r²SCAN of a compound with moments on an open d shell can be several times too narrow."]}, "run_times": {"this_property": ["r²SCAN relaxation in a fixed cell, 7 runs (48 atoms, 5×5×5 k-mesh, spin-polarised): from 1.8 min to 12 min (both of those: 7 steps) on 16 vCPUs, summing to 38 min.", "r²SCAN single point with band energies, 3 runs (48 atoms, 5×5×5 k-mesh, spin-polarised): from 33 s (bands at 15 k-points) to 1.8 min (bands at 32 k-points) on 16 vCPUs, summing to 3.8 min.", "Together these used 11 vCPU-hours."]}}